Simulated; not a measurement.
{"formula": "Y7Ni2S2", "space_group": "Imm2", "property": "orbital make-up of the electronic states", "method": {"name": "r²SCAN, with Löwdin's projections of the states", "program": "our DFT code", "known_error": "In our tests on 61 crystals, our DFT code and VASP agreed within 0.05 eV on a centre and 1 point on a share nine times in ten, but another choice of orbitals often changes a share by 10 to 60% of itself, and typically moves a centre by 0.1 eV, or by 0.3 for an early metal's d and 0.7 for a metal's p."}, "notes": ["Our DFT code projects the states on free atoms' orbitals, made orthogonal by Löwdin's method, and our own script averages over energy, so counts and shares are approximate.", "A shell's centre is the mean energy of the middle 80% of its filled states, over all its element's atoms, and its marks are the means around their 10% and 90% points. Its count includes its share of the bonds, so a formally empty shell has one too.", "Energies are from the Fermi level, and states are counted down to −12 eV, or −17 for Y 4d and S 3p. A shell may have gaps between its marks, so its centre is a mean and needn't be a level. Weight in a distant band can pull a mark far out, and the centre too.", "Densities of states are of both spins, and are converged to about 5%, except beside narrow peaks and in dips. Those at the Fermi level are averaged over about 0.1 eV, so beside a steep edge they take in its tail.", "The rest of the states lies in shells that aren't named, such as most elements' outer s, or in no orbital, as between the atoms. Most metals' empty p shells aren't projected on, so their neighbours' counts and shares take in part of that weight.", "The d shell of Y is wide enough to take in part of the neighbours' states, so its weight in the filled states and at the Fermi level can be too high."], "caution": "The crystal's structure or ground state is in some doubt; see the notes after the results.", "structure": {"cell": {"a": 3.743, "b": 14.96, "c": 9.345}, "sites": [["Y", "2a", 0, 0, 0], ["Y", "4d", 0, 0.1193, 0.3878], ["Y", "4d", 0, 0.3115, 0.5915], ["Y", "4d", 0, 0.3689, 0.2383], ["Ni", "4d", 0, 0.241, 0.8918], ["S", "2a", 0, 0, 0.6299], ["S", "2b", 0, 0.5, 0.7386]], "relaxed_in": "r²SCAN", "starting_structure": "a calculated one from the Open Quantum Materials Database"}, "values": {"filled_shells": {"Y 4d": {"electrons_per_atom": 2.1, "centre_eV": -1.77, "lower_mark_eV": -5.2, "upper_mark_eV": -0.3}, "Ni 3d": {"electrons_per_atom": 8.8, "centre_eV": -2.03, "lower_mark_eV": -2.4, "upper_mark_eV": -1.5}, "S 3p": {"electrons_per_atom": 4.7, "centre_eV": -4.91, "lower_mark_eV": -5.7, "upper_mark_eV": -3.3}}, "states_at_the_fermi_level_per_eV_per_atom": 0.63, "mean_states_per_eV_per_atom_in_ranges_from_the_fermi_level": {"−1.5 to 0 eV": 0.71, "−0.3 to 0 eV": 0.72, "0 to 0.3 eV": 0.72, "0 to 1.5 eV": 0.88}, "shares_at_the_fermi_level_percent": {"Y 4d": 75, "Ni 3d": 8, "S 3p": 1, "the rest": 16}, "states_at_the_fermi_level_per_eV_per_atom_of_its_element": {"Y 4d": 0.74, "Ni 3d": 0.28, "S 3p": 0.049}}, "ground_state": {"method": "r²SCAN", "program": "our DFT code", "energy_above_hull_meV_per_atom": 65, "magnetic_order": "ferromagnetic", "kind_of_order_is_decided_in_this_method": false}, "notes_on_the_results": {"notes": ["Within 1.5 eV of the Fermi level the density of states, per eV and atom and averaged over about 0.1 eV, is highest (1.12) at +1.25 eV. Within 1.5 eV of the Fermi level it is lowest (0.50) at the lower end of that range.", "The remaining notes are on the crystal's structure and ground state.", "The magnetic order is undecided, since the lowest states are too close to rank with confidence. DFT often gives a metal weak moments that the real one lacks, so this one's may not be real."]}, "run_times": {"this_property": ["Our DFT code, r²SCAN single point with density of states, 4 runs (11 atoms, 19×19×19 k-mesh for the density of states, spin-polarised): from 8.2 min (10×10×10 k-mesh) to 23 min (15×15×15 k-mesh) on 16 vCPUs (AMD EPYC), summing to 59 min."]}}